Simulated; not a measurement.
{"formula": "CuSn", "space_group": "P6_3/mmc", "property": "optical response and colour of a metal", "method": {"name": "r²SCAN", "program": "dft", "known_error": "In our tests on 21 metals, its reflectance near 633 nm missed the measured one by 4 percentage points in the median, but by 19 to 28 in copper, TiN and AuAl₂, and in an earlier test by 38 in VN."}, "notes": ["The spectrum is that of independent particles, without local fields or spin–orbit coupling. The free electrons' damping isn't calculated, but taken as 0.1 eV. The transitions between bands are smeared by 0.1 eV, and their lifetimes, which would smooth peaks and dips, are left out.", "A reflectance is a flat surface's at normal incidence, and the colour is that of its mirror reflection in daylight. They and ε are means over polarisations. The film is free-standing and has that mean ε, and the sunlight is AM1.5G. The sphere is far smaller than the wavelength, and a value for a range is a mean over photon energy.", "r²SCAN puts the filled d bands of Cu too high, so any transitions from them begin too low, in a true metal by some tenths of an eV.", "The lowest plasmon is taken as the first energy at which ε₁ rises through zero with an ε₂ under 2, or under 5 if that zero is sharp. The strongest peak of energy loss can lie far higher. Over 8 eV ε₁ often grazes zero, so the plasmon can be many eV wide, and another zero could have counted. Its energy hasn't been tested against measurement.", "The remaining notes are on the crystal's structure and ground state.", "r²SCAN puts grey tin, the reference for Sn, about 0.1 eV per atom too far below white tin, the metal (against the real difference in Mehl et al., arXiv:2010.07168). So a metal's formation energy can be about 0.1 eV too high for each Sn atom, as our fit to measured intermetallics also finds, with a wide scatter. That changes its energy above the hull only where elemental Sn is a competing phase."], "structure": {"cell": {"a": 4.135, "c": 5.021}, "sites": [["Cu", "2a", 0, 0, 0], ["Sn", "2c", "1/3", "2/3", 0.25]], "relaxed_in": "r²SCAN", "starting_structure": "a calculated one from the Materials Project"}, "values": {"unscreened_plasma_energy_of_free_electrons_eV": 8.26, "least_unscreened_plasma_energy_over_polarisations_eV": 7.66, "polarisation_of_plasmon_and_onset": "across c", "lowest_plasmon_eV": 14.49, "interband_onset_eV": null, "reflectance_percent": {"450 nm": 78, "550 nm": 82, "633 nm": 80, "650 nm": 79}, "permittivity_at_633_nm": {"ε1": -31, "ε2": 31}, "interband_ε2": {"0.5 eV": 43, "0.75 eV": 47, "1 eV": 39, "1.25 eV": 33, "1.5 eV": 33, "2 eV": 27, "3 eV": 6.9, "5 eV": 4.5}, "plasmonic_quality_−ε1/ε2_at_633_nm": 1.0, "colour_CIELAB": {"L*": 92, "a*": -2, "b*": 2, "C*": 3}, "sunlight_absorbed_by_an_opaque_piece_percent": 21, "daylight_through_a_10_nm_film_percent": 15, "width_of_hyperbolic_range_eV": 0.0, "absorption_of_a_small_sphere_in_water_um2_per_um3": {"400 to 700 nm": 9.2, "700 to 1350 nm": 2.7}, "mean_interband_ε2_from_800_to_2500_nm": 39}, "ground_state": {"method": "r²SCAN", "program": "dft", "energy_above_hull_meV_per_atom": 11, "magnetic_order": "none"}, "notes_on_the_results": {"notes": ["The free electrons' plasma energy is 8.26 eV (8.6 across c and 7.7 along c). The plasmon is given for light polarised across c, where the crystal conducts best. With the transitions between bands, the lowest plasmon lies at 14.49 eV, where that polarisation's ε₁ rises through zero and ε₂, with the free electrons' part, is 0.49.", "Up to 8 eV, the mean ε₂ of the transitions between bands has local peaks of 47 at 0.7 eV and 40 at 1.7 eV. For light polarised across c, the ε₂ of the transitions between bands is already over 1 at 0.3 eV, the lowest energy that is looked at, so no onset is given. A clear window, in which it stays under 1 just above the plasmon, is looked for only where the plasmon lies under 5 eV.", "At 633 nm, depending on the polarisation, it reflects 80% across c and 78% along c, a contrast of 2 points.", "The absorption of a small sphere of it in water has no strong, clear peak between 0.5 and 5 eV, but rises to 115 μm² per μm³ by 5 eV. The sphere's plasmon needs ε₁ near −3.5 and a small ε₂."]}, "run_times": {"this_property": ["r²SCAN single point with independent-particle optics (4 atoms, 1,089 k-points, 23 empty bands): 2.1 min on 4 vCPUs (AMD EPYC)."]}}